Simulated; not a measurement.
{"formula": "RbNaTcO4", "space_group": "I-4", "property": "refractive index and optical absorption", "method": {"name": "r²SCAN by independent particles, moved to HSE06's gap, without excitons, local fields, phonons or spin–orbit coupling", "program": "dft", "known_error": "We have no test on magnets, and in our tests on 54 other crystals with direct gaps over 1.2 eV, it missed the refractive index measured below the gap by 3% on average."}, "notes": ["The onsets share the error of HSE06's gap. In our one test on a magnet of a 4d or 5d metal HSE06's gap was about 2 eV wider than the measured one, and in 44 magnetic insulators of 3d metals it missed by 0.7 eV on average.", "Coordinates of k are in the reciprocal axes of the conventional cell.", "The remaining notes are on the crystal's structure and ground state.", "r²SCAN can choose the wrong magnetic order, or give one to a crystal that really has none."], "caution": "Some of these results are doubtful; see the notes after them.", "values": {"refractive_index_at_long_wavelengths": 1.63, "electronic_permittivity": 2.66, "refractive_index_at_589_nm": 1.64, "refractive_index_at_589_nm_by_polarisation": {"across c": 1.65, "along c": 1.63}, "birefringence_at_long_wavelengths": 0.004, "birefringence_at_589_nm": 0.018, "abbe_number": null, "onset_of_direct_absorption_at_1_per_μm_eV": 1.86, "onset_above_band_gap_eV": 0.23, "onset_of_direct_absorption_at_10_per_μm_eV": 5.36, "direct_absorption_at_589_nm_per_μm": 0, "efficiency_of_an_ideal_solar_cell_0.5_μm_thick_by_direct_absorption_percent": 3.7}, "structure": {"cell": {"a": 6.107, "c": 8.828}, "sites": [["Rb", "2a", 0, 0, 0], ["Na", "2b", 0, 0, 0.5], ["Tc", "2c", 0, 0.5, 0.25], ["O", "8g", 0.1185, 0.3007, 0.3698]], "relaxed_in": "r²SCAN", "starting_structure": "a calculated one from the Alexandria database"}, "ground_state": {"method": "r²SCAN", "program": "dft", "energy_above_hull_meV_per_atom": 88, "magnetic_order": "ferromagnetic", "kind_of_order_is_decided_in_this_method": false}, "notes_on_the_results": {"notes": ["Every transition is moved up by 1.43 eV, which makes the least direct gap 1.83 eV, as in HSE06. The band gap in HSE06 is 1.63 eV, and without phonons nothing is absorbed between the two.", "The transition across r²SCAN's least direct gap, at the zone-boundary point k = (0, 0, 1), is forbidden or nearly so: its Kane energy 2|p|²/m is under 0.01 eV. No transition at that point up to 3.0 eV higher has a mean Kane energy of 1 eV.", "The polarisations' onsets lie close together: their spread, from where one reaches 1 per μm to where all do, is 0.01 eV.", "Up to 9 eV, the mean ε₂, smoothed by 0.1 eV, has 5 peaks, of which the lowest in energy and the most prominent are 0.16 at 1.9 eV, 3.0 at 5.5 eV, 3.6 at 6.4 eV and 3.1 at 8.3 eV.", "The mean index doesn't rise from 656 nm to 486, where it is 1.73 and 1.68, so it has no Abbe number.", "The mean indices, the absorption, its onsets and the efficiency are from n and k averaged over the three principal polarisations, whose permittivities are the eigenvalues of the complex tensor. The electronic permittivity is the mean of those eigenvalues in the static limit, and so needn't be the mean index squared.", "Sunlight (AM1.5G) offers 24.5 mA/cm² above the band gap of 1.63 eV, of which a film 500 nm thick on a mirror, with no reflection at its front, absorbs 3.2 by direct transitions. With only the radiative loss of a perfect absorber with that gap, a film's efficiency would be 3.7%. That is as uncertain as the absorption near the edge.", "The shift exceeds the gap that it corrects, so the strength of the absorption near the edge is uncertain. Where that absorption is strong, the index is uncertain too, even at long wavelengths. In a magnet one shift for all transitions is crude, and those within an ion's own shell, which colour many such crystals, are missing.", "HSE06 can hold up moments and open a false gap in a compound of a 4d or 5d metal that is really a metal, as many ruthenates and molybdates are.", "The remaining notes are on the crystal's structure and ground state.", "The magnetic order is undecided, since the lowest states are too close to rank with confidence.", "The gap depends on the order: in r²SCAN and on the same k-points, another state, with opposed spins and no net moment, has a gap that is 0.14 eV wider.", "Without a U, the gap in r²SCAN of a compound with moments on an open d shell can be several times too narrow."]}, "run_times": {"this_property": ["HSE06 single point (7 atoms, 4×4×4 k-mesh, spin-polarised): 22 s on 16 vCPUs (Intel Xeon).", "r²SCAN single point with independent-particle optics (7 atoms, 6×6×6 k-mesh, 65 bands, k·p interpolation between the k-points, spin-polarised): 52 s on 4 vCPUs (Intel Xeon).", "r²SCAN single point with independent-particle optics (7 atoms, 6×6×6 k-mesh, 1 k-point for the optics, 15 empty bands, spin-polarised): 40 s on 4 vCPUs (Intel Xeon).", "Together these used 12 vCPU-minutes."]}}